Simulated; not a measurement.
{"material": "amorphous Ta₄₄Ti₃₉Ge₁₇ oxide", "family": "optical oxide films and glasses", "design": {"base": "Ta", "second": "Ti", "second_percent": 39, "third": "Ge", "third_percent": 17, "fourth": null, "fourth_percent": 0}, "nominal_atomic_percent": {"Ge": 5.28, "O": 68.94, "Ta": 13.66, "Ti": 12.11}, "method": "One cell of this glass, which learned potentials quenched from the melt and DFT then relaxed. One cell's values scatter about the glass's. Springs kept the hot anions from pairing. So fast a quench leaves more disorder than a real glass has, and the composition may really crystallise or unmix. VASP then calculated the cells in r²SCAN+rVV10 at one k-point, without spin. A cell counts as relaxed if no force is over 0.15 eV/Å. A learned potential proposes how the ions follow a strain or a field, and directions in which it slides are pinned. That can leave one cell's modulus a fifth too high. The moduli are Voigt's averages, an upper bound. Neighbours are counted within 1.32 times the cation's usual distance to its three nearest anions, and their means are over the cations. The mean bond length averages each kind of bond's median. The formation energy is from the elements' crystals and molecules, whose runs had their own cutoff and k-meshes, with no correction. The electrons' responses are plain r²SCAN's. The spectrum is of independent electrons on a finer mesh, with the empty bands raised by HSE06's shift. Tauc's line is fitted where α is 30,000 to 200,000 per cm, and no gap is given where it ends well below the cells' lowest transitions. The index is at 633 nm, from ε∞ in a finite field, with that spectrum's dispersion.", "check_against_measurements": {"summary": "Against measurements on dense films and bulk glasses of oxides and oxynitrides, this method's mean error, and its root-mean-square error in a change, were: density 1% low and 5% (45 cases); Young's modulus 18% low and 21% (29 cases); index 1% high and 3% (34 cases); dielectric constant κ 3% low and 37% (76 cases); Tauc gap 13% low and 23% (31 cases, and 1 with no value). Over amorphous materials of all sorts, they were 1% high and 2% for 50 bond lengths, and 1% high and 13% for 53 coordination numbers. No formation energy or thermal conductivity was compared.", "properties": {"density": {"bar": "met", "least_change_taken_as_resolved": "12%"}, "Young's modulus": {"bar": "missed, with an error in a change of 21% (23% among films), against a bar of 11% and 64% for predicting no change", "least_change_taken_as_resolved": "26%"}, "refractive index": {"bar": "missed, with an error in a change of 4.1% among films, against a bar of 3.5% and 19% for predicting no change", "least_change_taken_as_resolved": "7%"}, "dielectric constant κ": {"bar": "missed, with an error in a change of 37% (45% among films), against a bar of 15% and 90% for predicting no change", "least_change_taken_as_resolved": "57%"}, "Tauc gap": {"bar": "missed, with an error in a change of 23%, against a bar of 9% and 39% for predicting no change", "least_change_taken_as_resolved": "26%"}, "mean bond length": {"bar": "missed, with an error in a change of 2.7% among films, against a bar of 2% and 22% for predicting no change", "least_change_taken_as_resolved": "4%"}, "mean coordination number": {"bar": "missed, with an error in a change of 13% (15% among films), against a bar of 10% and 69% for predicting no change", "least_change_taken_as_resolved": "17%"}}}, "atoms_in_the_cell": {"Ge": 5, "O": 71, "Ta": 14, "Ti": 13}, "density_g_per_cm3": 5.531, "youngs_modulus_gpa": 79.584, "mean_coordination": 5.344, "mean_bond_length_angstrom": 1.917, "formation_energy_ev_per_atom": -2.905, "bulk_modulus_gpa": 71.918, "shear_modulus_gpa": 30.247, "failures": [], "structure_from_the_learned_potential": {"cubic_cell_side_angstrom": 11.18, "positions_angstrom": {"Ge": [[3.667, 11.057, 9.733], [2.619, 2.339, 0.117], [5.186, 5.353, 5.574], [1.232, 0.162, 7.748], [0.927, 2.156, 5.407]], "O": [[8.312, 4.774, 5.762], [9.358, 3.395, 3.688], [7.358, 2.849, 7.973], [6.937, 3.885, 2.351], [6.319, 5.779, 4.306], [0.969, 8.716, 10.774], [10.82, 1.309, 4.621], [2.001, 4.851, 7.652], [0.287, 6.747, 0.961], [3.818, 10.39, 5.239], [10.093, 8.261, 7.066], [4.824, 5.453, 8.662], [3.466, 8.072, 4.317], [8.47, 5.909, 3.04], [8.602, 1.476, 6.248], [2.31, 0.235, 3.532], [0.418, 3.508, 6.284], [4.558, 2.906, 3.442], [8.203, 0.293, 8.811], [5.569, 1.905, 0.815], [3.063, 7.303, 1.339], [1.621, 5.293, 2.973], [3.177, 9.421, 10.096], [7.061, 6.466, 7.907], [3.578, 4.989, 5.036], [6.946, 8.608, 9.105], [6.265, 8.733, 4.614], [0.596, 6.815, 8.394], [1.59, 9.003, 2.391], [0.889, 2.118, 0.137], [7.811, 11.123, 4.072], [6.907, 10.681, 1.144], [9.534, 8.425, 9.59], [9.642, 3.653, 7.758], [9.219, 0.984, 2.365], [1.766, 0.804, 6.191], [10.893, 0.963, 8.036], [9.374, 2.335, 10.006], [1.309, 9.62, 7.968], [9.996, 4.352, 1.023], [5.104, 7.393, 10.438], [7.852, 9.388, 6.913], [11.084, 6.089, 5.935], [9.897, 9.705, 4.833], [10.853, 7.1, 3.348], [5.374, 11.088, 9.522], [3.357, 7.524, 8.213], [0.217, 4.381, 9.538], [5.14, 9.127, 7.465], [2.252, 2.646, 4.321], [6.146, 7.269, 1.95], [4.971, 6.905, 6.388], [6.283, 0.327, 6.843], [5.333, 4.839, 0.196], [9.726, 9.776, 0.949], [4.108, 9.799, 1.377], [8.559, 7.559, 5.031], [1.022, 8.88, 5.183], [9.019, 7.059, 0.675], [3.122, 3.272, 9.915], [2.567, 0.763, 8.739], [3.374, 0.718, 0.123], [5.054, 0.44, 3.118], [8.135, 8.85, 2.95], [7.154, 2.544, 4.563], [5.94, 4.124, 6.538], [3.139, 3.203, 1.497], [9.38, 5.976, 8.062], [4.306, 5.243, 2.418], [2.454, 6.304, 10.247], [4.659, 1.852, 5.862]], "Ta": [[5.406, 7.352, 8.514], [4.835, 6.53, 0.921], [10.481, 7.812, 5.302], [10.673, 3.3, 10.807], [3.08, 5.003, 9.129], [9.016, 1.572, 4.174], [6.576, 2.144, 6.363], [6.803, 10.403, 8.318], [1.756, 8.047, 9.024], [4.753, 8.722, 5.61], [11.176, 5.0, 7.501], [2.284, 9.619, 4.101], [5.292, 3.546, 1.65], [3.832, 1.296, 4.3]], "Ti": [[1.265, 6.965, 2.415], [3.038, 4.291, 3.473], [7.992, 4.72, 7.465], [9.844, 6.02, 1.784], [8.17, 9.572, 5.046], [5.264, 0.151, 1.355], [7.844, 4.333, 3.972], [8.674, 7.789, 8.118], [2.674, 9.003, 0.755], [9.226, 1.782, 8.1], [10.271, 8.352, 0.017], [8.452, 10.507, 2.07], [7.303, 7.323, 3.464]]}}, "structure_relaxed_by_dft": {"cubic_cell_side_angstrom": 11.18, "positions_angstrom": {"Ge": [[3.655, 11.059, 9.727], [2.595, 2.313, 0.158], [5.189, 5.362, 5.569], [1.213, 0.137, 7.747], [0.929, 2.132, 5.403]], "O": [[8.311, 4.804, 5.754], [9.368, 3.432, 3.686], [7.366, 2.842, 7.962], [6.935, 3.898, 2.342], [6.322, 5.804, 4.301], [0.985, 8.7, 10.796], [10.83, 1.325, 4.561], [2.017, 4.835, 7.67], [0.285, 6.724, 0.958], [3.824, 10.41, 5.258], [10.087, 8.229, 7.079], [4.814, 5.453, 8.637], [3.474, 8.103, 4.297], [8.464, 5.928, 3.036], [8.619, 1.504, 6.22], [2.358, 0.24, 3.499], [0.44, 3.471, 6.313], [4.577, 2.916, 3.453], [8.208, 0.285, 8.771], [5.531, 1.901, 0.804], [3.053, 7.327, 1.337], [1.626, 5.296, 2.975], [3.18, 9.422, 10.127], [7.068, 6.475, 7.901], [3.58, 4.986, 5.037], [6.941, 8.616, 9.12], [6.273, 8.746, 4.602], [0.598, 6.789, 8.412], [1.581, 8.996, 2.429], [0.862, 2.103, 0.184], [7.836, 11.133, 4.049], [6.91, 10.684, 1.135], [9.553, 8.431, 9.598], [9.645, 3.658, 7.747], [9.199, 1.027, 2.329], [1.739, 0.735, 6.16], [10.887, 0.97, 8.017], [9.355, 2.332, 9.988], [1.273, 9.599, 8.005], [9.948, 4.372, 0.999], [5.102, 7.384, 10.431], [7.856, 9.336, 6.925], [11.084, 6.073, 5.942], [9.904, 9.717, 4.88], [10.845, 7.104, 3.351], [5.36, 11.115, 9.468], [3.376, 7.582, 8.217], [0.225, 4.344, 9.55], [5.168, 9.142, 7.462], [2.271, 2.638, 4.342], [6.151, 7.279, 1.942], [4.97, 6.92, 6.378], [6.346, 0.293, 6.764], [5.282, 4.838, 0.183], [9.756, 9.792, 0.962], [4.124, 9.802, 1.409], [8.569, 7.575, 5.016], [1.022, 8.855, 5.218], [9.008, 7.106, 0.692], [3.132, 3.219, 9.946], [2.547, 0.759, 8.73], [3.349, 0.687, 0.136], [5.095, 0.45, 3.138], [8.157, 8.879, 2.946], [7.149, 2.56, 4.54], [5.952, 4.129, 6.53], [3.123, 3.195, 1.53], [9.383, 5.957, 8.086], [4.305, 5.252, 2.423], [2.478, 6.28, 10.241], [4.664, 1.858, 5.891]], "Ta": [[5.401, 7.356, 8.517], [4.816, 6.538, 0.928], [10.486, 7.794, 5.308], [10.651, 3.283, 10.822], [3.097, 4.948, 9.149], [9.013, 1.603, 4.153], [6.588, 2.144, 6.342], [6.793, 10.394, 8.292], [1.758, 8.027, 9.049], [4.765, 8.733, 5.609], [0.014, 4.984, 7.512], [2.278, 9.632, 4.133], [5.283, 3.548, 1.646], [3.846, 1.291, 4.314]], "Ti": [[1.261, 6.961, 2.417], [3.034, 4.277, 3.478], [7.991, 4.724, 7.459], [9.839, 6.034, 1.773], [8.179, 9.595, 5.063], [5.27, 0.153, 1.376], [7.845, 4.364, 3.96], [8.672, 7.774, 8.133], [2.667, 9.042, 0.788], [9.218, 1.782, 8.102], [10.277, 8.363, 0.027], [8.46, 10.535, 2.058], [7.306, 7.356, 3.443]]}}, "run_times": ["melt and quench on the learned potential PET-MAD-S 1.6 (with VASP's single points, to correct its pressure), 6 runs (100 to 103 atoms): 11,080 to 25,436 s each on 4 vCPUs (AMD EPYC).", "r²SCAN+rVV10 relaxation in VASP, 6 runs (100 to 103 atoms): 853 to 4,012 s each on 16 vCPUs (AMD EPYC).", "r²SCAN response to a field in VASP, 4 runs (100 to 103 atoms): 2,383 to 2,990 s each on 16 vCPUs (AMD EPYC).", "r²SCAN+rVV10 force constants in VASP, 4 runs (100 to 103 atoms): 1,261 to 1,901 s each on 16 vCPUs (AMD EPYC, Intel Xeon).", "r²SCAN+rVV10 elastic constants in VASP, 6 runs (100 to 103 atoms): 1,668 to 4,410 s each on 16 vCPUs (AMD EPYC, Intel Xeon).", "HSE06 levels in VASP, 4 runs (100 to 103 atoms): 227 to 670 s each on 16 vCPUs (AMD EPYC).", "r²SCAN optical spectrum in VASP, 4 runs (100 to 103 atoms): 886 to 990 s each on 16 vCPUs (AMD EPYC)."]}